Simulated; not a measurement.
{"material": "amorphous Hf₈₀Ta₁₅Zr₅ oxide", "nominal_atomic_percent": {"Hf": 26.02, "O": 67.48, "Ta": 4.88, "Zr": 1.63}, "how_its_cells_were_made": "The learned potential PET-MAD-S 1.6 cooled 6 melts of about 100 atoms (starting temperature 4000 to 4500 K) at 87 to 99 K/ps, with its pressure corrected to DFT's, to 45% of their starting temperature, and then to 300 K in a few ps. VASP, in r²SCAN+rVV10 without spin, then relaxed each glass's atoms and volume at 0 K. Springs kept the hot anions from pairing. So fast a quench leaves more disorder than a real glass has, and the composition may really crystallise or unmix.", "cells": 6, "density": {"method": "The volume that VASP's r²SCAN+rVV10 gave after the learned potential's quench.", "known_error": "It was 4% from the measured density (root mean square) in 45 oxide glasses and dense films.", "g_per_cm3": 9.18}, "thermal_conductivity": {"method": "Calculated by the harmonic theory of Allen and Feldman, in r²SCAN+rVV10 without spin, by our plane-wave PAW DFT code. That relaxed each cell's atoms again at its volume, to 0.003 eV/Å, and found its force constants by perturbation theory, at 500 eV and Γ. They were interpolated to 4×4×4 wavevectors, with the long-ranged forces of the Born charges. A mode's diffusivity sums its couplings to the others by the heat flux, and we gave that sum's delta function a Gaussian's standard deviation of 1.1 to 1.2 meV, which is four spacings of the lower half of the modes. The modes have Bose–Einstein statistics, and the structure is frozen at every temperature. Anharmonicity, the long free paths of sound waves, any electrons' heat and a film's interfaces are left out.", "known_error": "It usually reads low, and it failed its check on films. For about 55 bulk oxide glasses at room temperature, it gave a median 0.8 of the measured value, and 0.65 to 1.1 for eight in ten. About a quarter of those were measured as diffusivities, which we multiplied by our own heat capacities. For 19 oxide and nitride films the median was 0.8 too, but that range was 0.5 to 1.6, and it predicted the changes between one laboratory's films no better than assuming none. In–Zn and In–Ga–Zn oxides read 0.45 to 0.75, and no oxide of Hf or Zr could be checked. Other temperatures are nearly unchecked, and the cold values can be much lower still, as Si₃N₄'s was at 100 K.", "numerical_tests": "In tests on three to fourteen oxide cells each, other k-points, a higher cutoff or HSE06 moved the value at 300 K by under 2%. Twice the atoms moved Al₂O₃'s by 2%, and SiO₂'s by −1 ± 8%. VASP's force constants, with our own sum, agreed within 3% in two cells.", "cautions": ["Some of these results are doubtful; see the notes after them."], "at_300_k_w_per_m_k": 0.844, "its_standard_error_over_the_cells": 0.01, "by_cell_at_300_k_w_per_m_k": {"1": 0.848, "2": 0.836, "3": 0.891, "4": 0.815, "5": 0.847, "6": 0.825}, "thermal_diffusivity_at_300_k_mm2_per_s": 0.331, "by_temperature_w_per_m_k": {"100 K": 0.409, "150 K": 0.566, "200 K": 0.688, "250 K": 0.778, "300 K": 0.844, "400 K": 0.927, "500 K": 0.973, "600 K": 1.0}, "notes_on_the_results": {"cautions": ["In cell 3, some interpolated modes away from Γ are imaginary, and are left out."]}}, "minimum_thermal_conductivity": {"method": "Cahill and Pohl's formula, for comparison, with the speeds of sound from Voigt's averages of VASP's r²SCAN+rVV10 elastic constants. For those a learned potential proposed how the ions follow a strain.", "known_error": "For about 75 oxides and nitrides, the value at 300 K was a median 1.0 times the measured one, and 0.7 to 1.6 for eight in ten. Such cells' Young's moduli average about a fifth under the measured ones, so the speeds are probably a tenth low.", "longitudinal_and_transverse_speeds_km_per_s": [4.68, 2.42], "at_300_k_w_per_m_k": 0.9, "at_high_temperature_w_per_m_k": 1.0}, "thermodynamics": {"method": "Our harmonic sums over the same r²SCAN+rVV10 modes of our DFT code, at constant volume.", "known_error": "They weren't checked against measurements. They leave out anharmonicity, expansion, the glass transition and the configurational entropy.", "heat_capacity_j_per_g_k": {"100 K": 0.117, "150 K": 0.174, "200 K": 0.219, "250 K": 0.253, "300 K": 0.278, "400 K": 0.31, "500 K": 0.328, "600 K": 0.339}, "vibrational_entropy_at_300_k_j_per_k_and_mole_of_atoms": 20.2, "zero_point_energy_mev_per_atom": 68.6}, "vibrations": {"method": "Our sums over the same harmonic r²SCAN+rVV10 modes and Allen–Feldman diffusivities of our DFT code, with the cells pooled. A participation ratio is 1 where all atoms share a mode's energy equally.", "known_error": "They weren't checked against measurements. In four cells of various glasses, VASP's wavenumbers agreed within about 5 cm⁻¹ (root mean square). So small a cell describes the lowest band poorly, and overstates a localised mode's participation ratio.", "columns": ["per cent of the modes", "their mean diffusivity in mm²/s", "per cent of the conductivity at 300 K", "their mean participation ratio at Γ", "per cent of the infrared intensity at Γ, by the Born charges of every cell"], "by_wavenumber_per_cm": {"0 to 50": [2.0, 0.749, 5.9, 0.19, 0.1], "50 to 100": [8.1, 0.452, 14.6, 0.23, 0.7], "100 to 150": [10.0, 0.377, 14.7, 0.26, 1.6], "150 to 200": [9.0, 0.334, 11.4, 0.33, 3.5], "200 to 250": [8.3, 0.258, 7.8, 0.36, 5.3], "250 to 300": [6.8, 0.254, 6.0, 0.34, 11.0], "300 to 350": [6.4, 0.301, 6.3, 0.33, 13.5], "350 to 400": [6.8, 0.303, 6.3, 0.34, 13.7], "400 to 450": [6.7, 0.311, 6.0, 0.33, 10.7], "450 to 500": [7.1, 0.295, 5.5, 0.31, 11.5], "500 to 550": [6.1, 0.293, 4.3, 0.3, 8.8], "550 to 600": [5.6, 0.29, 3.6, 0.28, 6.0], "600 to 650": [4.5, 0.312, 2.8, 0.27, 3.8], "650 to 700": [3.4, 0.319, 1.9, 0.27, 3.0], "700 to 750": [3.4, 0.278, 1.5, 0.26, 2.2], "750 to 800": [2.8, 0.219, 0.9, 0.18, 1.7], "800 to 850": [1.8, 0.134, 0.3, 0.11, 1.2], "850 to 900": [0.7, 0.081, 0.1, 0.06, 0.7], "900 to 950": [0.6, 0.062, 0.0, 0.04, 0.8], "950 to 1000": [0.1, 0.048, 0.0, 0.03, 0.2]}}, "dielectric_response": {"method": "Perturbation theory in r²SCAN+rVV10 by our DFT code, on a shifted 2×2×2 mesh, with the ions' part from the harmonic modes at Γ. One soft mode can dominate that part in a cell, so these are medians over every cell.", "known_error": "These weren't themselves checked against measurements. In 356 oxide cells both constants were a median 2% above those of a method in VASP, whose static constant erred by about 25% against measured oxides. That one was 1.6 to 1.8 times too high for five of nine films with much La or Zr, and only 0.4 to 0.6 of the four highest measured constants, those of Nb₂O₅, SrTa₂O₆, LaLuO₃ and a bismuth borate.", "electronic_dielectric_constant": 4.47, "static_dielectric_constant": 20.8, "mean_born_charges_e": {"Hf": 5.06, "O": -2.51, "Ta": 5.96, "Zr": 5.11}}, "run_times": ["r²SCAN+rVV10 relaxation, perturbation theory with a field and Allen–Feldman sums in our DFT code, 6 runs (98 to 102 atoms): 693 to 858 s each on 16 vCPUs (AMD EPYC)."]}